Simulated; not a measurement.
{"series": "Al(CH3CH(CH2)CH3)3* → Al(CH3CH(CH2)CH3)2* + CH3CH(CH2)CH3* (CH3CH(CH2)CH3 is isobutyl, C4H9) on RuAl(100)", "what_changes": "the layer that covers the face", "about": "These values are gathered from the members' own records, and the series may have further members that aren't given here. A pair of members is compared in the methods that have both. The methods disagree on it if two put it in opposite orders, each by more than any stated margin, and it's otherwise too close to tell if one is within that margin. Signs are counted likewise. A percentage is null where the mean size is within the margin. Agreement between methods doesn't show that they're right.", "quantities": [{"quantity": "the top above the free molecule, in eV", "methods_and_checks": ["Plane-wave PAW DFT. rev-vdW-DF2 made the structures and vibrations, from starts that learned potentials proposed, and r²SCAN+rVV10, optB88-vdW and RPBE are single points on those structures. optB88-vdW is close kin to rev-vdW-DF2, so their agreement shows little. RPBE has no dispersion, so it binds large fragments too weakly, to the slab and to each other. A star marks what is adsorbed. Energies are electronic, with no zero-point energy unless they say so. PET-MAD ran with D3 dispersion. A covered cell keeps its whole layer, and no barrier to getting through that is counted. Against 15 barriers of small molecules on Ru, Rh, Ir and NiAl, derived from measurements (three are those of functionals that match molecular beams, one of them RPBE), the mean absolute error was 0.41 eV (46% of the mean size) in rev-vdW-DF2, 0.50 (55%) in r²SCAN+rVV10, 0.35 (39%) in optB88-vdW and 0.16 (18%) in RPBE. On average rev-vdW-DF2 put the 7 from the gas 0.56 eV (77%) too low, the 5 splittings on the surface 0.29 eV (31%) too low and the 3 recombinations 0.28 eV (22%) too high. In rev-vdW-DF2, 29 differences between them of over 0.2 eV (0.87 on average) were 58% off, and 86% had the right sign. So rev-vdW-DF2 missed our pass mark (0.2 eV and 25%, with differences under 50% off and 85% right in sign). RPBE met it. Trends between faces are barely tested. No measured case had a halogen, a precursor or a large ligand, or was on Mo or a silicide. That check is of clean faces. Among spectators only two values were checked, water's binding among O on Ru and CO's barrier to burning among O on Rh (with 0.44 of a layer, against the measured 0.5), and the mean absolute error was 0.18 eV (20% of the mean size) in rev-vdW-DF2, 0.33 (37%) in r²SCAN+rVV10, 0.18 (21%) in optB88-vdW and 0.27 (30%) in RPBE. These are too few for a pass."], "members": [{"member": "none", "rev-vdW-DF2": -0.97, "r²SCAN+rVV10": -0.82, "optB88-vdW": -1.16, "RPBE": 0.55}, {"member": "dmbd*, 2 in the cell, or 1.2 a nm² (dmbd is 2,3-dimethylbutadiene, C6H10)", "note": "Its own record lists doubts.", "rev-vdW-DF2": 0.03, "r²SCAN+rVV10": -0.01, "optB88-vdW": -0.16, "RPBE": 2.53}, {"member": "(EtCp)*, 3 in the cell, or 1.9 a nm² (EtCp is ethylcyclopentadienyl, C7H9)", "note": "Its own record lists doubts. ", "r²SCAN+rVV10": 0.13, "optB88-vdW": -0.6, "RPBE": 2.29}, {"member": "CH3CH(CH2)CH3*, 3 in the cell, or 1.9 a nm² (CH3CH(CH2)CH3 is isobutyl, C4H9)", "note": "Its own record lists doubts.", "rev-vdW-DF2": -0.88, "r²SCAN+rVV10": -0.9, "optB88-vdW": -1.2, "RPBE": 1.73}, {"member": "Me-amd*, 3 in the cell, or 1.9 a nm² (Me-amd is N,N'-dimethylacetamidinate, C4H9N2)", "note": "Its own record lists doubts.", "rev-vdW-DF2": -0.74, "r²SCAN+rVV10": -0.76, "optB88-vdW": -1.08, "RPBE": 2.13}, {"member": "acac*, 3 in the cell, or 1.9 a nm² (acac is acetylacetonate, C5H7O2)", "note": "On the lowest proposed path DFT couldn't converge this step's saddle, so the barrier is only an estimate, which may be too high or too low. Its own record lists doubts.", "rev-vdW-DF2": -0.84, "r²SCAN+rVV10": -0.82, "optB88-vdW": -1.19, "RPBE": 2.6}, {"member": "tmm*, 3 in the cell, or 1.9 a nm² (tmm is trimethylenemethane, C4H6)", "note": "Its own record lists doubts.", "rev-vdW-DF2": -0.13, "r²SCAN+rVV10": -0.02, "optB88-vdW": -0.39, "RPBE": 2.18}, {"member": "(Cp)*, 4 in the cell, or 2.5 a nm² (Cp is cyclopentadienyl, C5H5)", "note": "Its own record lists doubts.", "rev-vdW-DF2": -0.16, "r²SCAN+rVV10": -0.1, "optB88-vdW": -0.48, "RPBE": 2.44}, {"member": "Cl*, 6 in the cell, or 3.7 a nm²", "rev-vdW-DF2": -1.32, "r²SCAN+rVV10": -1.44, "optB88-vdW": -1.51, "RPBE": 1.28}, {"member": "CO*, 10 in the cell, or 6.2 a nm²", "note": "On the lowest proposed path DFT found no saddle, and its start relaxed straight to the products. Its own record lists doubts. ", "r²SCAN+rVV10": -1.82, "optB88-vdW": -2.02, "RPBE": 1.29}, {"member": "F*, 18 in the cell, or 11.2 a nm²", "note": "On the lowest proposed path DFT found no saddle, and its start relaxed straight to the products. Its own record lists doubts.", "r²SCAN+rVV10": -1.81, "optB88-vdW": -2.05, "RPBE": 0.22}, {"member": "O*, 22 in the cell, or 13.6 a nm²", "note": "Its own record lists doubts. ", "rev-vdW-DF2": -2.43, "r²SCAN+rVV10": -2.81, "optB88-vdW": -2.77, "RPBE": -0.16}, {"member": "Al*, 24 in the cell, or 14.9 a nm²", "note": "On the lowest proposed path DFT found no saddle, and its start relaxed straight to the products. Its own record lists doubts.", "r²SCAN+rVV10": -1.5, "optB88-vdW": -1.48, "RPBE": 0.36}, {"member": "Ru*, 36 in the cell, or 22.3 a nm²", "note": "On the lowest proposed path DFT found no saddle, and its start relaxed straight to the products. Its own record lists doubts.", "rev-vdW-DF2": -4.12, "r²SCAN+rVV10": -4.28, "optB88-vdW": -4.0, "RPBE": -1.34}]}]}